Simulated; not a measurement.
{"formula": "Sn2TeS3", "space_group": "C2/m", "property": "point defect", "of": {"defect": "Te on Sn's site", "site": ["Sn", "4g", 0, 0.2456, 0]}, "method": {"name": "r²SCAN+rVV10 supercell at one k-point, searched from several starting structures in PBEsol, corrected for its size, and set against HSE06's band edges", "program": "VASP 6.6.1, with our DFT code for the band edges and the permittivity, and pydefect 0.10.1 for the correction"}, "notes": ["Charges from +2 to 0 were calculated, in a supercell of 48 atoms whose images lie 11.8 Å apart. There, at one mean-value k-point, away from Γ, VASP relaxed eleven defect structures with PBEsol, and then, with r²SCAN+rVV10, the best at each charge that the defect held. A relaxation stops, often at its first step in the second functional, once it is predicted to gain under 4 meV more in the first or 8 meV in the second, and that gain is counted. One that runs out of steps may have up to 50 meV left. The size correction (after Kumagai and Oba) uses a static permittivity of 8 to 20 by axis. Of two sites it is on the one that is lowest at a charge of +2, by 0.20 eV in PBEsol. Its other charges were started only there, and on another site its levels may differ.", "Only the nearest neighbours are listed, so longer bonds may be left out.", "The remaining notes are on the crystal's structure and ground state.", "Without spin–orbit coupling, a narrow gap in r²SCAN+rVV10 of a compound of Sb, Te, Hg or Tl can be too wide as well as too narrow."], "caution": "Some of these results are doubtful; see the notes after them.", "structure": {"cell": {"a": 12.514, "b": 7.539, "c": 9.026, "beta": 133.59}, "sites": [["Sn", "4g", 0, 0.2456, 0], ["Sn", "4i", 0.2509, 0, 0.4963], ["Te", "4i", 0.4339, 0, 0.1658], ["S", "4i", 0.0287, 0, 0.8306], ["S", "8j", 0.2196, 0.2469, 0.6673]], "relaxed_in": "r²SCAN+rVV10", "starting_structure": "a calculated one from the Open Quantum Materials Database"}, "values": {"host_band_gap_eV": 1.06, "stable_charges": [0], "further_charges_may_be_stable": true, "transition_levels": [], "formation_energy_with_fermi_level_at_valence_band_top_eV": {"0": 0.59}, "formation_energy_with_fermi_level_in_mid_gap_eV": 0.59, "growth_for_these_energies": {"favours_the_defect": "most", "chemical_potentials_from_elements_at_0_K_eV": {"Te": 0.0, "Sn": -0.59}, "in_equilibrium_with": ["the phases into which the crystal would decompose, in its place", "elemental Te", "solid Sn₃Te₄ from Alexandria"]}}, "ground_state": {"method": "r²SCAN+rVV10", "program": "our DFT code", "energy_above_hull_meV_per_atom": 40, "magnetic_order": "none"}, "notes_on_the_results": {"notes": ["Aligned by the mean electrostatic potential, HSE06's valence-band top lies 0.23 eV below r²SCAN+rVV10's, and its conduction-band bottom 0.15 eV above r²SCAN+rVV10's, whose gap is 0.67 eV with the supercell's settings. These values leave out spin–orbit coupling, which hardly changes the ground state's gap. Unless it is said below, a deep level stays put while those edges move, so its depth changes by that edge's shift.", "The defect is neutral at every Fermi level, with no level in the gap.", "At a charge of 0, it has 4 S at 2.66 to 2.71 Å and 2 Te at 2.94 Å, where Sn had 4 S at 2.58 to 2.61 Å and 2 Te at 2.88 Å.", "These energies put the crystal 40 meV per atom above its competing phases of other formulas, so it is taken as level with them, which narrows the chemical potentials' range or fixes them.", "No run was made at a negative charge, since the search stops where PBEsol shows no level of the defect's own for more electrons, so such a state isn't ruled out.", "The remaining notes are on the crystal's structure and ground state.", "The crystal's relaxation moved far from the starting structure.", "The crystal's relaxation began in space group P-1 with 12 atoms in the primitive cell, and ended within 0.03 Å of the higher symmetry of space group C2/m."], "on_the_method": {"known_error": "This sort of defect wasn't checked systematically, but donors' levels deeper than 0.1 eV were 0.4 eV from measured ones on average, and anion vacancies' 0.6 eV; formation energies were 0.5 eV off for Schottky and Frenkel pairs, nearly all in halides, and a like calculation of neutral oxygen vacancies was 0.8 eV off."}}, "run_times": {"this_property": ["Our DFT code, r²SCAN single point (12 atoms, 36 k-points): 10 s on 4 vCPUs (AMD EPYC).", "Our DFT code, r²SCAN single point (12 atoms, 5×5×5 k-mesh): 8 s on 16 vCPUs (AMD EPYC).", "Our DFT code, r²SCAN single point with band energies, 2 runs (12 atoms, 80 k-points): 12 s (bands at 53 k-points) and 18 s (bands at 247 k-points) on 16 vCPUs (AMD EPYC).", "Our DFT code, r²SCAN single point with band energies (12 atoms, 4×4×4 k-mesh, bands at 4 k-points): 14 s on 4 vCPUs (AMD EPYC).", "Our DFT code, HSE06 single point with band energies (12 atoms, 4×4×4 k-mesh, bands at 4 k-points): 2.6 min on 32 vCPUs (Intel Xeon).", "Our DFT code, r²SCAN DFPT Γ-point phonons, permittivity and Born charges with their ground state (12 atoms, 80 k-points, further k-points of its own for the field's response): 73 s on 16 vCPUs (AMD EPYC).", "pydefect, finite-size charge corrections, 6 runs: 2 to 3 s each on 4 vCPUs (Intel Xeon), summing to 15 s.", "Its runs, timed or not, include those on the perfect crystal, and any on an element, but not those behind its hull of competing phases."]}}